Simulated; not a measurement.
{"formula": "C14H7NaO8", "space_group": "P-1", "property": "effective masses", "method": {"name": "r²SCAN+rVV10 without spin–orbit coupling or phonons, as the bare bands' conductivity masses, averaged over each edge's carriers at 300 K", "program": "The DFT code and BoltzTraP2 26.3.1"}, "notes": ["A carrier's mass is the harmonic mean over directions.", "The distance to the next band is the least at one k-point, among the states within 0.1 eV of the edge.", "A density-of-states mass gives the effective density of states at 300 K, and can lie under the conductivity mass where a band isn't parabolic.", "Coordinates of k are in the reciprocal axes of the conventional cell.", "The remaining notes are on the crystal's structure and ground state.", "The gap in r²SCAN+rVV10 is typically 20 to 30% too narrow, by our tests."], "caution": "Some of these results are doubtful; see the notes after them.", "values": {"electron_mass_mₑ": 4.5, "electron_masses_by_direction_mₑ": {"at 25° from [1−11]": 2.7, "at 15° from c": 6.4, "at 15° from the normal to the ac plane": 6.5}, "electron_mass_within_layers_mₑ": 4.4, "electron_density_of_states_mass_mₑ": 3.7, "effective_density_of_conduction_states_at_300_K_per_cm3": 1.8e+20, "conduction_bottom_at": "zone-boundary point k = (0.5, 0, −0.5)", "distance_to_the_next_conduction_band_eV": 0.25, "hole_mass_mₑ": 7.0, "hole_masses_by_direction_mₑ": {"at 7° from a": 2.9, "at 13° from the normal to the ac plane": 16, "at 5° from the normal to the ab plane": 46}, "hole_mass_within_layers_mₑ": 5.2, "hole_density_of_states_mass_mₑ": 6.2, "effective_density_of_valence_states_at_300_K_per_cm3": 3.9e+20, "valence_top_at": "zone-boundary point k = (−0.5, 0.5, 0.5)", "distance_to_the_next_valence_band_eV": 0.12}, "structure": {"cell": {"a": 7.838, "b": 9.199, "c": 9.199, "alpha": 97.91, "beta": 106.5, "gamma": 111.55}, "sites": [["Na", "2i", 0.2436, 0.0207, 0.0942], ["H", "2i", 0.1028, 0.0754, 0.8061], ["H", "2i", 0.1282, 0.2246, 0.9328], ["H", "2i", 0.1396, 0.6761, 0.1676], ["H", "2i", 0.1647, 0.8883, 0.3841], ["H", "2i", 0.335, 0.2499, 0.6755], ["H", "2i", 0.3668, 0.4597, 0.8961], ["H", "2i", 0.5178, 0.8738, 0.1037], ["C", "2i", 0.2035, 0.4179, 0.1954], ["C", "2i", 0.174, 0.666, 0.2875], ["C", "2i", 0.2067, 0.5346, 0.3207], ["C", "2i", 0.1874, 0.7838, 0.4085], ["C", "2i", 0.2456, 0.5149, 0.4747], ["C", "2i", 0.2714, 0.2604, 0.3801], ["C", "2i", 0.2746, 0.3779, 0.5055], ["C", "2i", 0.2394, 0.7748, 0.5624], ["C", "2i", 0.2627, 0.6365, 0.6001], ["C", "2i", 0.3164, 0.3574, 0.6555], ["C", "2i", 0.3071, 0.6118, 0.7533], ["C", "2i", 0.3334, 0.4752, 0.7784], ["C", "2i", 0.2815, 0.9244, 0.6819], ["C", "2i", 0.3291, 0.7296, 0.8954], ["O", "2i", 0.0603, 0.1073, 0.8912], ["O", "2i", 0.1507, -0.0281, 0.6678], ["O", "2i", 0.1993, 0.7702, 0.9044], ["O", "2i", 0.1854, 0.4284, 0.0626], ["O", "2i", 0.2311, 0.2857, 0.2314], ["O", "2i", 0.3095, 0.1463, 0.3926], ["O", "2i", 0.457, -0.004, 0.7845], ["O", "2i", 0.5012, 0.7809, 1.0075]], "relaxed_in": "r²SCAN+rVV10", "starting_structure": "a measured one from the Crystallography Open Database"}, "ground_state": {"method": "r²SCAN+rVV10", "program": "dft", "energy_above_hull_meV_per_atom": 170, "magnetic_order": "none"}, "notes_on_the_results": {"notes": ["The remaining notes are on the crystal's structure and ground state.", "The crystal's relaxation moved far from the starting structure.", "Its volume ends 7% smaller than in the measured structure from which it began. The calculation leaves out thermal and zero-point expansion."], "on_the_method": {"known_error": "We have no test on bands as narrow as its electrons' and holes', whose masses depend strongly on the functional, and whose real carriers often hop as small polarons."}}, "run_times": {"this_property": ["r²SCAN+rVV10 single point with band energies, 4 runs (60 atoms, 3×3×3 k-mesh): from 25 s (bands at 51 k-points) to 55 s (bands at 320 k-points) on 16 vCPUs (AMD EPYC), summing to 2.9 min.", "BoltzTraP2, band interpolation and Boltzmann transport (60 atoms, 4 bands, 297 irreducible k-points): 3 s on 4 vCPUs (AMD EPYC).", "Together these used 47 vCPU-minutes."]}}